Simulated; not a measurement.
{"formula": "Sr4(CN2)N2", "space_group": "Pnma", "property": "electric field gradients and quadrupole couplings", "method": {"name": "r²SCAN", "program": "dft", "known_error": "In our tests on 74 crystals, 83 quadrupole couplings of various elements lay typically 10% from the measured ones, and within 25% four times in five, though small ones can be far off."}, "notes": ["The gradients are for atoms at rest. Vzz is the tensor's principal value of largest size. A coupling is the size of eQVzz/h, for the isotope's tabulated quadrupole moment Q (Stone, IAEA, INDC(NDS)-0833, 2021). A site's number counts its element's sites in the structure's order.", "The remaining notes are on the crystal's structure and ground state.", "The gap in r²SCAN is typically 20 to 30% too narrow, by our tests."], "caution": "Some of these results are doubtful; see the notes after them.", "structure": {"cell": {"a": 12.27, "b": 3.815, "c": 14.417}, "sites": [["Sr", "4c", 0.0946, 0.25, 0.185], ["Sr", "4c", 0.1591, 0.25, 0.7607], ["Sr", "4c", 0.3752, 0.25, 0.4674], ["Sr", "4c", 0.3866, 0.25, 0.9028], ["C", "4c", 0.3515, 0.25, 0.097], ["N", "4c", 0.013, 0.25, 0.8795], ["N", "4c", 0.2204, 0.25, 0.3302], ["N", "4c", 0.2598, 0.25, 0.0622], ["N", "4c", 0.4448, 0.25, 0.1298]], "relaxed_in": "r²SCAN", "starting_structure": "a measured one from the Crystallography Open Database"}, "values": {"sites": {"Sr1": {"Vzz_1e21_V_per_m2": 12.0, "asymmetry": 0.94, "isotope": "87Sr", "quadrupole_coupling_size_MHz": 88.6, "highest_NQR_line_MHz": 13.7}, "Sr2": {"Vzz_1e21_V_per_m2": 5.78, "asymmetry": 0.08, "isotope": "87Sr", "quadrupole_coupling_size_MHz": 42.6, "highest_NQR_line_MHz": 7.1}, "Sr3": {"Vzz_1e21_V_per_m2": -5.72, "asymmetry": 0.25, "isotope": "87Sr", "quadrupole_coupling_size_MHz": 42.2, "highest_NQR_line_MHz": 6.99}, "Sr4": {"Vzz_1e21_V_per_m2": 8.85, "asymmetry": 0.74, "isotope": "87Sr", "quadrupole_coupling_size_MHz": 65.3, "highest_NQR_line_MHz": 10.4}, "C": {"Vzz_1e21_V_per_m2": -3.86, "asymmetry": 0.0}, "N1": {"Vzz_1e21_V_per_m2": -1.61, "asymmetry": 0.93, "Vzz_axis": "along b", "isotope": "14N", "quadrupole_coupling_size_MHz": 0.796, "highest_NQR_line_MHz": 0.783}, "N2": {"Vzz_1e21_V_per_m2": 0.63, "asymmetry": 0.97, "isotope": "14N", "quadrupole_coupling_size_MHz": 0.313, "highest_NQR_line_MHz": 0.31}, "N3": {"Vzz_1e21_V_per_m2": 1.04, "asymmetry": 0.31, "Vzz_axis": "towards a neighbouring C", "isotope": "14N", "quadrupole_coupling_size_MHz": 0.515, "highest_NQR_line_MHz": 0.426}, "N4": {"Vzz_1e21_V_per_m2": -1.24, "asymmetry": 0.6, "Vzz_axis": "along b", "isotope": "14N", "quadrupole_coupling_size_MHz": 0.611, "highest_NQR_line_MHz": 0.549}}}, "ground_state": {"method": "r²SCAN", "program": "dft", "energy_above_hull_meV_per_atom": 0, "magnetic_order": "none"}, "notes_on_the_results": {"notes": ["By Löwdin's projections, N1's p orbital along the axis of Vzz holds 1.44 electrons, and the two across it 1.38 each on average; N3's p orbital along the axis of Vzz holds 1.32 electrons, and the two across it 1.37 each on average; N4's p orbital along the axis of Vzz holds 1.40 electrons, and the two across it 1.34 each on average. These counts move charge from anions to cations, so they compare only between sites with like neighbours, and to about 0.03 electron. In our tests an imbalance of under 0.2 electron followed the gradient poorly.", "Where the asymmetry is near 1, Vzz's sign and axis say little."]}, "run_times": {"this_property": ["r²SCAN single point with electric field gradients (36 atoms, 56 k-points): 14 s on 16 vCPUs (AMD EPYC).", "r²SCAN single point (36 atoms, 56 k-points): 23 s on 16 vCPUs (AMD EPYC).", "Together these used 9.9 vCPU-minutes."]}}